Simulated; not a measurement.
{"formula": "Na3Ce2MnSe6", "space_group": "C2/m", "property": "altermagnetism and spin splitting", "method": {"name": "r²SCAN+rVV10", "program": "dft", "known_error": "Its classing of a given order agreed with a second analysis for all 137 antiferromagnets in our tests, so it is as sure as the calculated order and structure."}, "notes": ["The remaining notes are on the crystal's structure and ground state.", "r²SCAN leaves the 4f electron of trivalent Ce at the Fermi level, which can make an insulator a metal. A partly filled 4f shell has several states in r²SCAN, and a calculation can end in one that is up to 0.1 eV per atom above the lowest.", "Without a U, r²SCAN+rVV10 can turn an insulating sulfide or selenide with moments into a metal, as r²SCAN did GaV₄S₈ in our tests, though most such metals had no gap in HSE06 either.", "r²SCAN+rVV10 can give a metal moments that are too large, or that the real one lacks, and can choose the wrong order."], "caution": "The crystal's structure or ground state is in some doubt; see the notes after the results.", "values": {"is_altermagnet": false, "largest_spin_moment_within_a_sphere_μB": 4.48}, "structure": {"cell": {"a": 7.149, "b": 12.373, "c": 7.247, "beta": 109.27}, "sites": [["Na", "2a", 0, 0, 0], ["Na", "4g", 0, 0.3326, 0], ["Ce", "4h", 0, 0.1668, 0.5], ["Mn", "2d", 0, 0.5, 0.5], ["Se", "4i", 0.2559, 0, 0.7308], ["Se", "8j", 0.2378, 0.3392, 0.7314]], "relaxed_in": "r²SCAN+rVV10", "starting_structure": "a calculated one from the Alexandria database"}, "ground_state": {"method": "r²SCAN+rVV10", "program": "dft", "energy_above_hull_meV_per_atom": 16, "magnetic_order": "antiferromagnetic", "kind_of_order_is_decided_in_this_method": false}, "notes_on_the_results": {"notes": ["In the calculated order, Mn spins are opposed in 2/3 of the Mn–Mn pairs at 7.15 Å and in none at 7.25 Å. In the calculated order, Ce spins are opposed in 2/3 of the Ce–Ce pairs at 4.13 Å. The real crystal's pattern can be another.", "It isn't an altermagnet, since a translation takes one spin's atoms to the other's, which makes the two spins' bands the same at every k-point. None of the orders that were searched is one.", "The remaining notes are on the crystal's structure and ground state.", "The magnetic order is undecided, since the lowest states are too close to rank with confidence.", "The ground state's Fermi level lies less than 0.1 eV above a gap of about 0.4 eV, with 2 electrons between them for every 24 atoms, and less than 0.1 eV below a gap of about 0.7 eV, with 2 holes between them for every 24 atoms."]}}